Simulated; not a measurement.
{"formula": "Na2S2", "space_group": "P-62m", "property": "band gap", "method": {"name": "HSE06, without phonons or spin–orbit coupling, but for the values that name the coupling", "program": "dft", "known_error": "In our tests on 150 semiconductors to which it gave 1 to 4 eV, HSE06 missed the measured gap by 0.3 eV on average, and was up to about 1 eV too narrow in ionic ones."}, "values": {"band_gap_eV": 1.93, "gap_type": "indirect", "valence_top_at": "Γ", "conduction_bottom_at": "A", "least_direct_gap_eV": 2.84, "least_direct_gap_at": "A", "band_gap_with_spin_orbit_eV": 1.9}, "structure": {"cell": {"a": 7.587, "c": 5.364}, "sites": [["Na", "3f", 0.3102, 0, 0], ["Na", "3g", 0.644, 0, 0.5], ["S", "2e", 0, 0, 0.3016], ["S", "4h", "1/3", "2/3", 0.1999]], "relaxed_in": "r²SCAN", "starting_structure": "a calculated one from the Materials Project"}, "ground_state": {"method": "r²SCAN", "program": "dft", "energy_above_hull_meV_per_atom": 0, "band_gap_eV": 1.19, "magnetic_order": "none"}, "notes_on_the_results": {"notes": ["The gap with spin–orbit coupling is HSE06's, less the 0.03 eV that the coupling takes from the gap in r²SCAN on this structure."]}, "run_times": {"this_property": ["HSE06 single point with band energies (12 atoms, 80 k-points, bands at 4 k-points): 42 s on 16 vCPUs (AMD EPYC).", "r²SCAN+SOC single point with band energies (12 atoms, 45 k-points, with a search for the band edges over many further k-points): 22 s on 16 vCPUs (AMD EPYC).", "Together these used 17 vCPU-minutes.", "Of these, the runs added for a study of the band edges with spin–orbit coupling (methods run: r²SCAN+SOC) used 5.9 vCPU-minutes.", "A calculation may also rest on runs that weren't added for it."]}}